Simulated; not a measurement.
{"formula": "MgCdSn2P4", "space_group": "I-4", "property": "surface energy and band edges", "of": {"face": "(1 0 1)", "terminations": ["half a plane of P, with Cd at 0.66 Å, P at 1.34 Å and Sn at 1.98 Å beneath it as cut", "half a plane of P, with Mg at 0.65 Å beneath it as cut"]}, "method": {"name": "r²SCAN+rVV10 on a slab, with HSE06 for the band edges that are marked so", "program": "dft", "known_error": "In our tests on ten faces, ionisation energies were on average 0.4 eV off in HSE06 and 0.8 in r²SCAN, and up to 1.1 and 1.7 too low (MgO), and seven faces' affinities 0.3 and 0.4 eV off on average, and up to 0.9 and 1.2; the surface energy is untested."}, "notes": ["The band edges are the crystal's own, and leave out the face's states in the gap, which either side may hold.", "The cut leaves half of one plane on each side, and a face that ends in a whole plane can have very different values.", "The slab's two sides differ, so its energy and stress are their means, and any pair of numbers is in the order of the terminations.", "The slab is bare and stoichiometric. A learned potential (PET-OMat) chose its cut and starting positions, from which r²SCAN+rVV10 relaxed it, with its middle held. A reconstruction may have been missed.", "The values leave out spin–orbit coupling.", "The remaining notes are on the crystal's structure and ground state.", "The gap in r²SCAN+rVV10 is typically 20 to 30% too narrow, by our tests."], "caution": "Some of these results are doubtful; see the notes after them.", "values": {"mean_surface_energy_J_per_m2": 0.92, "ionisation_energy_eV": [5.11, 4.87], "electron_affinity_eV": [3.76, 3.52], "ionisation_energy_hse06_eV": [5.27, 5.08], "electron_affinity_hse06_eV": [3.55, 3.36], "empty_surface_states_below_conduction_bottom_eV": 0.63, "mean_tensile_surface_stress_averaged_over_directions_N_per_m": 2.0, "outer_atoms_move_out_from_slab_middle_A": [{"P": -0.34}, {"P": -0.31}]}, "structure": {"cell": {"a": 5.898, "c": 11.496}, "sites": [["Mg", "2a", 0, 0, 0], ["Cd", "2c", 0, 0.5, 0.25], ["Sn", "2b", 0, 0, 0.5], ["Sn", "2d", 0, 0.5, 0.75], ["P", "8g", 0.2447, 0.2529, 0.6236]], "relaxed_in": "r²SCAN+rVV10", "starting_structure": "a calculated one from the Open Quantum Materials Database", "slab": {"atoms": 64, "thickness_A": 21.0, "surface_cell": {"a": 7.1, "b": 10.96, "gamma": 101.6}}}, "ground_state": {"method": "r²SCAN+rVV10", "program": "dft", "energy_above_hull_meV_per_atom": 0, "magnetic_order": "none"}, "notes_on_the_results": {"notes": ["Relaxing forms new P–P bonds of 2.25 Å.", "It moves P atoms by up to 1.3 Å, so the values are of a face that has rearranged, and may no longer end as it was cut.", "The cut breaks 3.9 Cd–P (2.57 Å), 3.9 Mg–P (2.53 Å) and 2.6 Sn–P (2.51 to 2.52 Å) bonds per nm², for the two new faces together.", "Another cut of this face gives 1.02 J/m², as the mean of its two sides.", "Another cut of this face, which the learned potential puts about as low or lower, wasn't calculated to the end or failed a check."]}, "run_times": {"this_property": ["The learned potential PET-OMat, first guess at the structure, which DFT may not use (8 atoms): 7 s on 4 vCPUs (Intel Xeon).", "The learned potential PET-OMat, screening and relaxations of candidate slabs, 4 runs (at most 128 atoms): from 22 s (1 face) to 3.5 min (14 faces) on 16 vCPUs, summing to 5.9 min.", "r²SCAN+rVV10 single point, 31 runs: from 9 s (16 atoms, 40 k-points) to 3.7 min (64 atoms, 50 k-points, cell with vacuum) on 16 vCPUs, summing to 34 min.", "r²SCAN+rVV10 single point, 10 runs: from 7 s (8 atoms, 54 k-points) to 37 s (16 atoms, 90 k-points) on 4 vCPUs, summing to 3.9 min.", "r²SCAN+rVV10 single point (48 atoms, 15 k-points, cell with vacuum): 4 s on one H100 GPU.", "r²SCAN+rVV10 relaxation in a fixed cell (24 atoms, 9 k-points, cell with vacuum, 6 steps): 61 s on 4 vCPUs (AMD EPYC).", "r²SCAN+rVV10 relaxation in a fixed cell, 9 runs (cell with vacuum): from 43 s (48 atoms, 4 k-points, 5 steps) to 3.6 min (64 atoms, 21 k-points, 7 steps) on 16 vCPUs (AMD EPYC), summing to 14 min.", "r²SCAN+rVV10 relaxation in a fixed cell (48 atoms, 6 k-points, cell with vacuum, 6 steps): 6 s on one H100 GPU.", "r²SCAN+rVV10 single point with band energies, 4 runs (cell with vacuum): from 37 s (40 atoms, 9 k-points, bands at 20 k-points) to 2.9 min (64 atoms, 15 k-points, bands at 22 k-points) on 16 vCPUs (AMD EPYC), summing to 7.1 min.", "r²SCAN+rVV10 single point with band energies, 2 runs (8 atoms, bands at 1 k-point): 10 s (75 k-points) and 10 s (32 k-points) on 4 vCPUs.", "HSE06 single point with band energies (8 atoms, 75 k-points, bands at 3 k-points): 29 s on 16 vCPUs (AMD EPYC).", "HSE06 single point, 4 runs (cell with vacuum): from 2.4 min (24 atoms, 4 k-points) to 33 min (48 atoms, 4 k-points) on 16 vCPUs (AMD EPYC), summing to 92 min.", "HSE06 single point, unfinished (48 atoms, 8 k-points, cell with vacuum): 5.0 h on 16 vCPUs (AMD EPYC).", "Together these used 121 vCPU-hours and 10 s of an H100.", "These runs were for 7 cuts of its faces together."]}}